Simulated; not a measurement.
{"formula": "MnPd8Al2", "space_group": "Immm", "property": "magnetic ground state among collinear orders", "method": {"name": "r²SCAN", "program": "dft", "known_error": "On metals of V to Ni other than oxides and halides in our tests, it told rightly whether a magnet has a net moment or is an antiferromagnet in 82 of 96, made strong magnets' net moments 14% too large on average, and gave moments to 13 of 22 that have no magnetic order. Its competing phases and elements may have used any of our builds. Put on one zero, their energies agreed within 0.13 meV per atom in nine of ten, but about one magnetic run in fifty ended in another state."}, "notes": ["The moments are spins alone, and a site's is that within a sphere whose radius is about 0.4 of its atom's shortest bond.", "A label such as Pd1 counts that element's sites, in the structure's order.", "The polarisation is averaged over about 0.1 eV.", "Moments that are too large can reverse the polarisation's sign, as they do in iron.", "In our tests r²SCAN made most magnetic metals' net moments too large, a few by over half. A weak moment can be several times too large, and even a large one may not be real."], "caution": "Some of these results are doubtful; see the notes after them.", "values": {"magnetic_order": "ferromagnetic", "kind_of_order_is_decided_in_this_method": false, "net_moment_μB_per_formula_unit": 4.58, "magnetisation_T": 0.32, "site_moments_μB": {"Mn": 4.14, "Pd1": 0.05, "Pd2": 0.07, "Pd3": 0.04}, "spin_polarisation_at_fermi_level_percent": 8, "list_of_orders": [{"order": "parallel spins", "energy_meV_per_magnetic_atom": 0}, {"order": "spins opposed in none of the Mn–Mn pairs at 4.05 Å, all at 6.90 Å and half at 7.12 Å", "energy_meV_per_magnetic_atom": 2.0}, {"order": "spins opposed in half of the Mn–Mn pairs at 4.05 Å, none at 6.90 Å and 1/4 at 7.12 Å", "energy_meV_per_magnetic_atom": 6.0}, {"order": "spins opposed in none of the Mn–Mn pairs at 4.05 Å, none at 6.90 Å and all at 7.12 Å", "energy_meV_per_magnetic_atom": 12.5}, {"order": "spins opposed in all of the Mn–Mn pairs at 4.05 Å, all at 6.90 Å and half at 7.12 Å", "energy_meV_per_magnetic_atom": 12.6}]}, "structure": {"cell": {"a": 4.042, "b": 6.887, "c": 11.823}, "sites": [["Mn", "2a", 0, 0, 0], ["Pd", "4h", 0, 0.1937, 0.5], ["Pd", "4j", 0.5, 0, 0.1462], ["Pd", "8l", 0, 0.2814, 0.161], ["Al", "4i", 0, 0, 0.3062]], "relaxed_in": "r²SCAN", "starting_structure": "a calculated one from the Alexandria database"}, "ground_state": {"method": "r²SCAN", "program": "dft", "energy_above_hull_meV_per_atom": 36}, "notes_on_the_results": {"notes": ["By their coarse meshes of k-points, the list's energies can be several meV off.", "The magnetic order is undecided, since the lowest states are too close to rank with confidence. One of them has opposed spins and no net moment, and the values are for another.", "This is the lowest state found from six collinear starts. The list's distances and energies, per Mn, are from rougher runs with fewer k-points, on the structure relaxed from parallel spins. With the two compared states relaxed and with the full k-points, the best other state lies 1.4 meV per Mn higher. The list leaves out further states, from +17.0 up."]}}